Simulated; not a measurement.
{"formula": "MgHfNi2Bi2", "space_group": "I-42d", "property": "Bader charges", "method": {"name": "r²SCAN, with Bader's analysis of the density", "program": "our DFT code", "known_error": "In our tests on over 100 crystals, our DFT code's and VASP's mean charges of an element differed by 0.01 e in the median, and by about 0.3 e at most, in perchlorates, where our DFT code's match a calculation with all the electrons."}, "notes": ["A Bader charge is not an oxidation state: in a salt it's usually smaller, and in an alloy it also counts how the atoms share the space.", "Our own script averages the atoms' charges, and gives any maximum of the density on a bond between two like atoms of a non-metal or metalloid to those atoms.", "The values leave out spin–orbit coupling.", "The remaining notes are on the crystal's structure and ground state.", "The ground state's two gaps alone don't show whether spin–orbit coupling has inverted the bands.", "Without spin–orbit coupling, the gap in r²SCAN of a compound of Pb, Bi or Po can be far wider than the real one, as it is in PbTe and Bi₂Te₃."], "structure": {"cell": {"a": 6.198, "c": 12.408}, "sites": [["Mg", "4a", 0, 0, 0], ["Hf", "4b", 0, 0, 0.5], ["Ni", "8d", 0.2671, 0.25, 0.125], ["Bi", "8c", 0, 0, 0.2448]], "relaxed_in": "r²SCAN", "starting_structure": "a calculated one from the Open Quantum Materials Database"}, "values": {"mean_charges_e": {"Mg": 1.6, "Hf": 1.56, "Ni": -0.93, "Bi": -0.64}, "mean_basin_volumes_Å3": {"Mg": 6.4, "Hf": 15.6, "Ni": 18.0, "Bi": 30.5}}, "ground_state": {"method": "r²SCAN", "program": "our DFT code", "energy_above_hull_meV_per_atom": 0, "magnetic_order": "none"}, "run_times": {"this_property": ["Our DFT code, r²SCAN single point with Bader charges (12 atoms, 144 k-points): 35 s on 4 vCPUs (AMD EPYC)."]}}